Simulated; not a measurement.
{"film": "phosphosilicate glass with one P to eight Si", "guest": "Cd", "charge": "0", "method": "Plane-wave PAW DFT in our DFT code, at Γ, in fixed periodic cells with one added atom of the guest. Many starts were proposed by a learned potential, and r²SCAN found every structure here, with a cutoff of 330 eV, coarse grids and a held total spin. Energies are single points at those structures, with a free spin and the program's search for lower electronic states, in r²SCAN, r²SCAN+rVV10 and PBEsol at 570 eV, and in HSE06 and DD-PBE0 at 510 eV. (The cutoffs are smooth, and the program's warnings quote their upper ends, 10% higher.) Another method may prefer another site, spin or path than r²SCAN's. DD-PBE0 is PBE0 with 1/ε∞ of exact exchange, here 0.46. A full shell with a wide gap was tested for a magnetic state only in r²SCAN. There is no spin–orbit coupling, and no thermal or zero-point term. A cell's highest filled and lowest empty Kohn–Sham levels are given where they lie at the guest, shifted for its images, which can put them outside the gap.", "cells": "The film is modelled by 5 periodic cells, with no surface, which were chosen from 12 for a low energy and a wide gap. Each was built from chosen groups, with no dangling bond, by Wooten, Winer and Weaire's bond switching on our own rough springs, at a chosen 2.2 g/cm³, so its chemistry is assumed, and a deposited film has more defects. The learned potential PET-MAD-S 1.6 then relaxed each, with or without a brief anneal, and kept whichever of 50 or more local disturbances lowered it, and r²SCAN+rVV10 relaxed it to zero stress. This record uses 3 of them.", "check_against_measurements": "This film and charge haven't been checked. In the method's main check, which it missed, singly charged ions' barriers in SiO₂ and As₂Se₃ were about a quarter too low. Six looser comparisons were from 56% too low to 31% too high, and four disputed or doubtful measurements were missed by factors of 2 to 9.", "known_errors": "Cells' barriers scatter by a median 21% of their mean. A missed chain leaves a barrier too high, and a missed site too low. Searched twice as hard from another seed, 11 barriers under 2.8 eV moved by a mean of 7% (37% at worst). Higher ones are usually too high: 11 moved by a mean of 12% (39% at worst), mostly downwards. The RPA, at r²SCAN's structures, differed from 113 full shells' barriers by a mean of 4%, and VASP's r²SCAN from 14 barriers by 1%. In cells four times as large, 9 barriers at charge +1 moved by a mean of 1.4%, and 3 other saddles weren't found again. Real films have rarer and deeper traps, and other defects, than a few small cells do.", "film_alone": {"atoms_in_a_cell": {"Si": 32, "P": 4, "O": 74}, "density_g_per_cm3": 2.31, "r²SCAN_permittivity_at_Γ_as_a_median_of_three_cells": {"static": 4.0, "optical": 2.19}, "gap_at_Γ_eV": {"r²SCAN": 6.0, "r²SCAN+rVV10": 5.88, "PBEsol": 5.3, "HSE06": 7.1, "DD-PBE0": 10.04}}, "definitions": "A cell's barrier is the highest top on the lowest chain of hops found that takes the guest from its lowest site to a site at least 10 Å away, and counts from the lowest site. The search, in r²SCAN, pulled the guest from the low sites in many directions, ran elastic bands between some of them, converged the saddles that mattered, and relaxed to both sides of each. The other methods were run only at the first site and r²SCAN's one or two highest tops, so they can miss their own highest. It's that atom's own barrier, with no field and no other defect. The charge is the whole cell's, and the barrier has no correction for its images. The film's strain energy is that of its atoms as they stand, with the guest taken away, over the untouched film. Its lasting change compares the last site with the first, each emptied and relaxed. Two of the film's atoms count as bonded up to 0.33 Å over their covalent radii's sum, unless both are Si, Ge, B or P and they share two or more N, O or C neighbours. A bond is listed as broken or made only if their distance also changes by over 0.5 Å, and a metal's contacts with metals, Si or Ge aren't listed.", "this_charge's_mean_energy_over_the_stablest_at_mid-gap_eV": {"r²SCAN": 0.0, "HSE06": 0.0}, "mean_barrier_eV": {"r²SCAN": 1.71, "r²SCAN+rVV10": 1.67, "PBEsol": 1.47, "HSE06": 1.85, "DD-PBE0": 1.89}, "methods_spread_percent_of_r²SCAN's": 25, "methods_agree_on_the_cells'_order": true, "rates": {"about": "log₁₀ of the rate a second of such a move, from each method's mean barrier, with an assumed prefactor of 10¹³ a second, no field, and the film and the charge unchanged. An error of 0.2 eV is 1.5 powers of ten at 400 °C.", "100 °C": {"r²SCAN": -10.1, "r²SCAN+rVV10": -9.6, "PBEsol": -6.9, "HSE06": -12.0, "DD-PBE0": -12.5, "r²SCAN's_slowest_and_fastest_cells": [-13.3, -8.3]}, "400 °C": {"r²SCAN": 0.2, "r²SCAN+rVV10": 0.5, "PBEsol": 2.0, "HSE06": -0.9, "DD-PBE0": -1.2, "r²SCAN's_slowest_and_fastest_cells": [-1.6, 1.2]}}, "by_cell": {"cell 1": {"search": "151 pulls and 14 bands met 36 sites and 8 converged saddles, in 4,148 force calls, of which the last 3,735 gained little or nothing.", "barrier_eV": {"r²SCAN": 1.95, "r²SCAN+rVV10": 1.89, "PBEsol": 1.64, "HSE06": 2.12, "DD-PBE0": 2.25}, "r²SCAN": {"lowest_site": {"film's_bonds_changed": "none", "neighbours_Å": "none (the nearest is O at 3.08)", "guest's_Bader_charge_e": 0.12, "cell's_moment_μB": 0, "highest_filled_level": {"over_the_film's_valence_edge_eV": 2.35, "share_on_the_guest": 0.76}, "film's_strain_energy_eV": 0.02, "atoms_within_3.6_Å_of_the_guest_xyz": "O 0.33 3.00 0.61; O -1.88 -2.10 1.60; O 2.04 -1.10 -2.35; O 0.70 -2.45 2.36; O -0.25 -3.52 0.08; Si -0.59 -3.10 1.60; O -1.83 2.91 -0.87"}, "highest_top": {"distance_from_the_lowest_site_Å": 10.0, "film's_bonds_changed_since_then": "none", "neighbours_Å": "O 2.46, Si 3.01", "guest's_Bader_charge_e": 0.19, "cell's_moment_μB": 0, "highest_filled_level": {"over_the_film's_valence_edge_eV": 3.24, "share_on_the_guest": 0.61}, "film's_strain_energy_eV": 1.06, "atoms_within_3.6_Å_of_the_guest_xyz": "O 2.27 0.85 -0.39; O -1.28 0.20 2.49; O -2.77 -0.67 0.25; O -1.27 -2.16 -1.61; Si -2.48 -1.12 -1.28; Si -2.66 0.21 1.62; O 1.19 2.66 1.20; O 1.69 -0.59 -2.63; O -1.18 -2.40 1.90; Si 2.63 0.51 -1.93; Si 2.57 1.94 0.77; O -2.39 0.15 -2.30; O 1.23 -0.08 3.37"}, "hops": [{"top_eV": 1.1, "neighbours_at_the_top_Å": "none (the nearest is O at 2.77)", "next_site_eV": 0.64, "neighbours_there_Å": "O 2.50", "guest_moves_Å": 4.7, "film's_largest_move_Å": 0.2}, {"top_eV": 0.87, "top_is": "a site with next to no barrier beside it", "neighbours_at_the_top_Å": "O 2.47", "next_site_eV": 0.54, "neighbours_there_Å": "none (the nearest is O at 2.80)", "guest_moves_Å": 3.6, "film's_largest_move_Å": 0.4, "lesser_sites_passed": 1}, {"top_eV": 1.95, "neighbours_at_the_top_Å": "O 2.46, Si 3.01", "next_site_eV": 0.62, "neighbours_there_Å": "O 2.53", "guest_moves_Å": 4.9, "film's_largest_move_Å": 0.5}], "film's_bonds_changed_at_the_end": "none", "lasting_change_in_the_film_eV": 0.0}}, "cell 2": {"search": "128 pulls and 2 bands met 22 sites and 6 converged saddles, in 3,319 force calls, until nothing was left to try.", "barrier_eV": {"r²SCAN": 1.58, "r²SCAN+rVV10": 1.53, "PBEsol": 1.39, "HSE06": 1.72, "DD-PBE0": 1.67}, "r²SCAN": {"lowest_site": {"film's_bonds_changed": "none", "neighbours_Å": "none (the nearest is O at 3.27)", "guest's_Bader_charge_e": 0.11, "cell's_moment_μB": 0, "highest_filled_level": {"over_the_film's_valence_edge_eV": 2.43, "share_on_the_guest": 0.79}, "film's_strain_energy_eV": 0.01, "atoms_within_3.6_Å_of_the_guest_xyz": "O -3.00 1.29 0.11; O 3.12 0.03 -1.38; O 2.33 1.32 2.10"}, "highest_top": {"distance_from_the_lowest_site_Å": 3.7, "film's_bonds_changed_since_then": "none", "neighbours_Å": "O 2.52, O 2.67", "guest's_Bader_charge_e": 0.16, "cell's_moment_μB": 0, "highest_filled_level": {"over_the_film's_valence_edge_eV": 3.3, "share_on_the_guest": 0.65}, "film's_strain_energy_eV": 0.65, "atoms_within_3.6_Å_of_the_guest_xyz": "O 1.43 -2.01 0.50; O -0.82 2.30 -1.09; O -1.93 -0.98 1.97; O -0.47 0.33 -3.04; O -2.26 1.60 1.77; O -0.12 2.92 1.57; Si -0.66 1.92 -2.65; Si -0.27 3.39 0.02; Si 1.08 -2.58 1.97; Si 2.43 -2.34 -0.72; Si -3.02 0.20 1.80; O 1.18 -1.39 3.05"}, "hops": [{"top_eV": 1.58, "neighbours_at_the_top_Å": "O 2.52, O 2.67", "next_site_eV": 0.16, "neighbours_there_Å": "none (the nearest is O at 3.13)", "guest_moves_Å": 8.5, "film's_largest_move_Å": 0.1}, {"top_eV": 1.03, "neighbours_at_the_top_Å": "O 2.65", "next_site_eV": 0.19, "neighbours_there_Å": "none (the nearest is O at 3.10)", "guest_moves_Å": 7.1, "film's_largest_move_Å": 0.1}, {"top_eV": 0.41, "neighbours_at_the_top_Å": "none (the nearest is O at 2.81)", "next_site_eV": 0.0, "neighbours_there_Å": "none (the nearest is O at 3.27)", "guest_moves_Å": 5.0, "film's_largest_move_Å": 0.2}], "film's_bonds_changed_at_the_end": "none", "lasting_change_in_the_film_eV": 0.0}}, "cell 3": {"search": "48 pulls and 2 bands met 31 sites and 6 converged saddles, in 1,875 force calls, until nothing was left to try.", "barrier_eV": {"r²SCAN": 1.61, "r²SCAN+rVV10": 1.58, "PBEsol": 1.37, "HSE06": 1.72, "DD-PBE0": 1.74}, "r²SCAN": {"lowest_site": {"film's_bonds_changed": "none", "neighbours_Å": "none (the nearest is O at 3.21)", "guest's_Bader_charge_e": 0.12, "cell's_moment_μB": 0, "highest_filled_level": {"over_the_film's_valence_edge_eV": 2.43, "share_on_the_guest": 0.77}, "film's_strain_energy_eV": 0.01, "atoms_within_3.6_Å_of_the_guest_xyz": "O -0.86 3.06 -0.40; O -1.15 -2.98 -0.96; O 0.89 2.12 2.55; O 0.18 -3.26 1.09; O -1.29 1.87 -2.62; O 1.36 -0.30 3.25; O 1.26 -3.12 -1.08; O -0.33 -0.48 -3.52"}, "highest_top": {"distance_from_the_lowest_site_Å": 3.5, "film's_bonds_changed_since_then": "none", "neighbours_Å": "O 2.64, O 2.65", "guest's_Bader_charge_e": 0.19, "cell's_moment_μB": 0, "highest_filled_level": {"over_the_film's_valence_edge_eV": 3.31, "share_on_the_guest": 0.63}, "film's_strain_energy_eV": 0.68, "atoms_within_3.6_Å_of_the_guest_xyz": "O 0.44 -2.04 1.61; O -1.42 1.42 -1.73; O 0.79 2.68 -0.68; O 2.77 0.90 -0.28; O -2.35 -1.53 1.17; Si -1.07 -2.55 1.31; Si -0.14 2.43 -2.01; O 2.97 -1.52 0.68; Si 2.36 2.46 -0.29; O -1.82 1.49 2.56; O -2.26 -1.05 -2.50; Si 2.03 -2.43 1.63; Si -2.63 0.54 -2.36; O -1.03 -3.45 -0.02"}, "hops": [{"top_eV": 1.61, "neighbours_at_the_top_Å": "O 2.64, O 2.65", "next_site_eV": 0.93, "neighbours_there_Å": "O 2.58", "guest_moves_Å": 5.1, "film's_largest_move_Å": 0.3}, {"top_eV": 1.42, "neighbours_at_the_top_Å": "O 2.41", "next_site_eV": 1.22, "neighbours_there_Å": "O 2.48", "guest_moves_Å": 2.8, "film's_largest_move_Å": 1.3}, {"top_eV": 1.58, "neighbours_at_the_top_Å": "O 2.38, O 2.67", "next_site_eV": 0.97, "neighbours_there_Å": "none (the nearest is O at 2.78)", "guest_moves_Å": 4.0, "film's_largest_move_Å": 0.5}, {"top_eV": 1.21, "neighbours_at_the_top_Å": "O 2.52", "next_site_eV": 0.4, "neighbours_there_Å": "none (the nearest is O at 3.02)", "guest_moves_Å": 3.9, "film's_largest_move_Å": 1.0}], "film's_bonds_changed_at_the_end": "none", "lasting_change_in_the_film_eV": 0.0}}}, "doubts": ["Some of these results are doubtful; see the notes after them."], "notes_on_the_results": {"doubts": ["In cell 2 a clearly lower chain goes 9.5 Å, so the barrier depends much on the distance that is asked."]}, "run_times": ["further relaxations at one charge, in r²SCAN at the searches' cutoff, in our DFT code, 3 runs (111 atoms): 52 to 72 s each on one H100.", "a stretch of the search for hops, in r²SCAN at the searches' cutoff, in our DFT code, 3 runs (111 atoms): 192 to 553 s each on one H100.", "bands that could complete a lower chain, in r²SCAN at the searches' cutoff, in our DFT code (111 atoms): 21 s on one H100.", "single points in r²SCAN, with the search for lower states, in our DFT code, 7 runs (110 to 111 atoms): 128 to 576 s each on 8 vCPUs (AMD EPYC 9755).", "single points in r²SCAN, then r²SCAN+rVV10, then PBEsol, with the search for lower states, in our DFT code, 7 runs (111 atoms): 82 to 129 s each on 8 vCPUs (AMD EPYC 9755).", "single points in HSE06, then DD-PBE0, with the search for lower states, in our DFT code, 7 runs (111 atoms): 15 to 26 s each on one H100.", "relaxations of the film with the guest taken out, in r²SCAN at the searches' cutoff, in our DFT code, 3 runs (110 atoms): 92 to 181 s each on 4 vCPUs (AMD EPYC 9755)."]}